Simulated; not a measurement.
{"formula": "Sc2Co2CuZn5", "space_group": "P4/mbm", "property": "relaxed structure and formation energy", "method": {"name": "r²SCAN", "program": "dft", "known_error": "On magnetic metals in our tests, it missed measured formation enthalpies by 0.08 eV per atom and volumes by 2% on average. Its competing phases and elements may have used any of our builds. Put on one zero, their energies agreed within 0.13 meV per atom in nine of ten, but about one magnetic run in fifty ended in another state."}, "notes": ["A learned potential took the relaxation's first steps, and DFT finished it. No distortion of lower symmetry was looked for, except any that an order of spins or orbitals brings, so the crystal may be unstable against one.", "The hull is built from a list of measured and predicted phases of these elements, in the same method. Most of those were relaxed by a learned potential and then loosely by DFT, which in a few left the potential's cell as it was.", "In our tests the cohesive energies of 22 transition metals missed by 0.4 eV per atom on average, and a compound carries its elements' errors in proportion.", "The states at the Fermi level are averaged over about 0.1 eV.", "A label such as Zn1 counts that element's sites, in the structure's order.", "Our list of phases has no other structure of this formula, so none was compared.", "r²SCAN puts the magnetic metals Cr, Fe and Co too low in energy beside many of their compounds, so one that has been made can seem unstable, most of all where that element is among its competing phases. In our tests, the formation energies of CoSb, Co₂P, Zr₂Co, HfCo₂, FeGe, FeSi and Cr₃Si lay about 0.1 to 0.2 eV per atom above measured ones, but those of Pt's alloys with Cr or Fe (CrPt₃, FePt, FePt₃ and Fe₃Pt) lay about as far below.", "r²SCAN can give a metal moments that are too large, or that the real one lacks, and can choose the wrong order."], "caution": "Some of these results are doubtful; see the notes after them.", "values": {"formation_energy_eV_per_atom": -0.153, "energy_above_hull_meV_per_atom": 128, "cohesive_energy_eV_per_atom": 3.03, "band_gap_eV": 0.0, "states_at_fermi_level_per_eV_per_atom": 0.56, "unenhanced_sommerfeld_coefficient_mJ_per_K2_per_mol_of_atoms": 1.33, "density_g_per_cm3": 6.77, "volume_Å3_per_atom": 14.67, "magnetic_order": "antiferromagnetic", "kind_of_order_is_decided_in_this_method": false, "net_moment_μB_per_formula_unit": 0.0, "dimensions_of_bonding": 3, "is_polar": false, "nearest_neighbours_Å": {"Co–Zn": 2.46, "Sc–Co": 2.51, "Cu–Zn": 2.71}, "neighbours": {"Sc": "3 Co (1 at 2.51 and 2 at 2.56 Å), 10 Zn (2 at 2.91, 4 at 3.00 and 4 at 3.05 Å) and 2 Cu at 3.17 Å", "Co": "6 Zn (2 at 2.46 and 4 at 2.55 Å), 3 Sc (1 at 2.51 and 2 at 2.56 Å) and 1 Co at 2.87 Å", "Cu": "8 Zn at 2.71 Å and 4 Sc at 3.17 Å", "Zn1": "4 Co at 2.46 Å, 4 Zn at 2.60 Å and 4 Sc at 2.91 Å", "Zn2": "2 Co at 2.55 Å, 4 Zn (3 at 2.60 and 1 at 2.79 Å), 2 Cu at 2.71 Å and 4 Sc (2 at 3.00 and 2 at 3.05 Å)"}, "shortest_distances_of_other_pairs_Å": {"Co–Cu": 3.43, "Sc–Sc": 3.99, "Cu–Cu": 3.99}, "lowest_mixture_of_other_formulas": [{"formula": "Sc6Cu7Zn16", "space_group": "Fm-3m", "share_of_atoms": 0.414, "formation_energy_eV_per_atom": -0.318, "structure_is_by_analogy": true}, {"formula": "ScZn3", "space_group": "Pnma", "share_of_atoms": 0.35, "formation_energy_eV_per_atom": -0.359, "structure_is_by_analogy": true}, {"formula": "Co", "share_of_atoms": 0.129}, {"formula": "Sc3Co8Zn", "space_group": "R3m", "share_of_atoms": 0.107, "formation_energy_eV_per_atom": -0.224, "structure_is_from": "OQMD"}], "energy_above_that_mixture_meV_per_atom": 128}, "structure": {"cell": {"a": 8.58, "c": 3.986}, "sites": [["Sc", "4g", 0.1752, 0.6752, 0], ["Co", "4g", 0.3819, 0.8819, 0], ["Cu", "2a", 0, 0, 0], ["Zn", "2c", 0, 0.5, 0.5], ["Zn", "8j", 0.0656, 0.2043, 0.5]], "relaxed_in": "r²SCAN", "before_relaxation": {"source": "a calculated one from the Alexandria database", "space_group": "P4/mbm", "cell": {"a": 8.696, "c": 3.98}, "sites": [["Sc", "4g", 0.1747, 0.6747, 0], ["Co", "4g", 0.3807, 0.8807, 0], ["Cu", "2a", 0, 0, 0], ["Zn", "2c", 0, 0.5, 0.5], ["Zn", "8j", 0.0664, 0.2042, 0.5]]}}, "notes_on_the_results": {"notes": ["The formation energy is relative to hcp Sc (ferromagnetic in r²SCAN, unlike the real metal; the moments lower that metal by about 40 meV per Sc atom), ferromagnetic fcc Co (lower in r²SCAN than its usual form), fcc Cu and hcp Zn.", "The magnetic order is undecided, since the lowest states are too close to rank with confidence."]}, "run_times": {"relaxation_and_ground_state": ["The learned potential PET-OMat, first guess at the structure, which DFT may not use (20 atoms): 8 s on 4 vCPUs (AMD EPYC).", "r²SCAN single point, 4 runs (20 atoms): from 30 s (108 k-points, light settings) to 71 s (108 k-points, spin-polarised, light settings) on 4 vCPUs (Intel Xeon), summing to 3.5 min.", "r²SCAN single point, 15 runs (spin-polarised): from 17 s (20 atoms, 108 k-points, light settings) to 3.0 min (40 atoms, 54 k-points, light settings) on 16 vCPUs, summing to 14 min.", "r²SCAN relaxation, 2 runs (spin-polarised, 5 steps): 22 s (20 atoms, 126 k-points) and 30 s (40 atoms, 72 k-points) on 16 vCPUs (AMD EPYC).", "r²SCAN single point with band energies (40 atoms, 144 k-points, bands at 61 k-points, spin-polarised): 2.0 min on 16 vCPUs (Intel Xeon).", "Together these used 4.7 vCPU-hours."]}}